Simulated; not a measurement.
{"formula": "BaSrO2", "space_group": "R-3m", "property": "band gap", "method": {"name": "HSE06, without phonons or spin–orbit coupling, but for the values that name the coupling", "program": "dft", "known_error": "In our tests on 150 semiconductors to which it gave 1 to 4 eV, HSE06 missed the measured gap by 0.3 eV on average, and was up to about 1 eV too narrow in ionic ones."}, "notes": ["Coordinates of k are in the reciprocal axes of the conventional cell."], "caution": "The crystal's structure or ground state is in some doubt; see the notes after the results.", "values": {"band_gap_eV": 4.0, "gap_type": "direct", "valence_top_at": "zone-boundary point k = (0, 0.5, 1)", "conduction_bottom_at": "zone-boundary point k = (0, 0.5, 1)", "least_direct_gap_eV": 4.0, "band_gap_with_spin_orbit_eV": 3.95}, "structure": {"cell": {"a": 3.775, "c": 18.623}, "sites": [["Ba", "3a", 0, 0, 0], ["Sr", "3b", 0, 0, 0.5], ["O", "6c", 0, 0, 0.2448]], "relaxed_in": "r²SCAN", "starting_structure": "a calculated one from the Materials Project"}, "ground_state": {"method": "r²SCAN", "program": "dft", "energy_above_hull_meV_per_atom": 23, "band_gap_eV": 3.03, "magnetic_order": "none"}, "notes_on_the_results": {"notes": ["The gap with spin–orbit coupling is HSE06's, less the 0.05 eV that the coupling takes from the gap in r²SCAN on this structure.", "The remaining notes are on the crystal's structure and ground state.", "Learned potentials relaxed some other structures of this formula and put them higher, and DFT didn't calculate them, so one may still be lower."]}, "run_times": {"this_property": ["HSE06 single point (4 atoms, 64 k-points): 5 s on 16 vCPUs (AMD EPYC).", "r²SCAN+SOC single point with band energies (4 atoms, 108 k-points, with a search for the band edges): 15 s on 4 vCPUs (AMD EPYC).", "Together these used 2.3 vCPU-minutes.", "Of these, the runs added for a study of the band edges with spin–orbit coupling used 60 vCPU-seconds."]}}